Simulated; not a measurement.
{"formula": "Pd3Se2", "space_group": "Cmcm", "property": "optical response and colour of a metal", "method": {"name": "r²SCAN", "program": "dft", "known_error": "In our tests on 21 metals, its reflectance near 633 nm missed the measured one by 4 percentage points in the median, but by 19 to 28 in copper, TiN and AuAl₂, and in an earlier test by 38 in VN."}, "notes": ["The spectrum is that of independent particles, without local fields or spin–orbit coupling. The free electrons' damping isn't calculated, but taken as 0.1 eV. The transitions between bands are smeared by 0.1 eV, and their lifetimes, which would smooth peaks and dips, are left out.", "A reflectance is a flat surface's at normal incidence, and the colour is that of its mirror reflection in daylight. They and ε are means over polarisations. The film is free-standing and has that mean ε, and the sunlight is AM1.5G. The sphere is far smaller than the wavelength, and a value for a range is a mean over photon energy.", "The lowest plasmon is taken as the first energy at which ε₁ rises through zero with an ε₂ under 2, or under 5 if that zero is sharp. The strongest peak of energy loss can lie far higher. Over 8 eV ε₁ often grazes zero, so the plasmon can be many eV wide, and another zero could have counted. Its energy hasn't been tested against measurement."], "caution": "The crystal's structure or ground state is in some doubt; see the notes after the results.", "values": {"unscreened_plasma_energy_of_free_electrons_eV": 4.62, "least_unscreened_plasma_energy_over_polarisations_eV": 3.1, "polarisation_of_plasmon_and_onset": "along c", "lowest_plasmon_eV": 17.33, "interband_onset_eV": null, "reflectance_percent": {"450 nm": 44, "550 nm": 58, "633 nm": 66, "650 nm": 68}, "permittivity_at_633_nm": {"ε1": -10, "ε2": 12}, "interband_ε2": {"0.5 eV": 69, "0.75 eV": 52, "1 eV": 41, "1.25 eV": 33, "1.5 eV": 25, "2 eV": 11, "3 eV": 8.7, "5 eV": 5.4}, "plasmonic_quality_−ε1/ε2_at_633_nm": 0.86, "colour_CIELAB": {"L*": 81, "a*": 1, "b*": 13, "C*": 13}, "sunlight_absorbed_by_an_opaque_piece_percent": 34, "daylight_through_a_10_nm_film_percent": 37, "width_of_hyperbolic_range_eV": 0.0, "absorption_of_a_small_sphere_in_water_um2_per_um3": {"400 to 700 nm": 25, "700 to 1350 nm": 4.1}, "mean_interband_ε2_from_800_to_2500_nm": 42}, "structure": {"cell": {"a": 3.591, "b": 12.294, "c": 7.805}, "sites": [["Pd", "4c", 0, 0.4641, 0.25], ["Pd", "8f", 0, 0.3363, 0.5696], ["Se", "4a", 0, 0, 0], ["Se", "4c", 0, 0.2606, 0.25]], "relaxed_in": "r²SCAN", "starting_structure": "a calculated one from the Alexandria database"}, "ground_state": {"method": "r²SCAN", "program": "dft", "energy_above_hull_meV_per_atom": 76, "magnetic_order": "none"}, "notes_on_the_results": {"notes": ["The free electrons' plasma energy is 4.62 eV (5.1 along a, 3.1 along b and 5.3 along c). The plasmon is given for light polarised along c, where the crystal conducts best. That polarisation's ε₁ first rises through zero at 3.08 eV, but with an ε₂ of 8.6 that is too damped to count as a plasmon. The lowest zero that is sharp, or has little loss, is the plasmon at 17.33 eV.", "For light polarised along c, the ε₂ of the transitions between bands is already over 1 at 0.3 eV, the lowest energy that is looked at, so no onset is given. A clear window, in which it stays under 1 just above the plasmon, is looked for only where the plasmon lies under 5 eV.", "At 633 nm, by axis, ε is −13 + 11i along a, −11 + 13i along b and −6.2 + 10i along c. Depending on the polarisation, it reflects 72% along a, 68% along b and 58% along c, a contrast of 14 points.", "The absorption of a small sphere of it in water has no strong, clear peak between 0.5 and 5 eV, but rises to 76 μm² per μm³ by 5 eV. The sphere's plasmon needs ε₁ near −3.5 and a small ε₂.", "From 5.62 eV to 7.13 eV, ε₁ is negative for one polarisation and positive for another, and that is the widest of several such stretches. But to count as hyperbolic it has to be larger in size than ε₂ in both, and no such range is 0.05 eV wide. Within that stretch it comes nearest at 5.92 eV, where ε is −0.87 + 4.9i along a, 0.51 + 5.0i along b and 0.84 + 4.3i along c.", "The remaining notes are on the crystal's structure and ground state.", "Another structure of this formula, one built by analogy with a form of Ni₃Se₂, in space group R32, lies 59 meV per atom below the crystal."]}, "run_times": {"this_property": ["r²SCAN single point with independent-particle optics (10 atoms, 400 k-points, 170 bands, k·p interpolation between the k-points): 2.4 min on 4 vCPUs (AMD EPYC)."]}}